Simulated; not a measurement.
{"property": "binding energies and charge levels of a defect pair", "host": "θ-Al₂O₃", "formula": "Al2O3", "space_group": "C2/m", "defect": "Mg on a site of Al next to Mg on a site of Al", "symbol": "Mg_Al–Mg_Al", "method": "The defects' values and the gaps are calculated by DFT, and not measured. The main ones are the hybrid HSE06's, with PBE0's and r²SCAN's beside them where those were obtained. The program is the DFT code (and for some runs version 0.2.0), a plane-wave PAW code, at 420 eV, with one mean-value k-point in each supercell. In every functional the cell is held at r²SCAN's lattice, and the host's sites and the distances between them are r²SCAN's. At each charge r²SCAN relaxed many starts in the small cell (sites, bonds made or broken, spins and random moves), and the best of those in the main cell. HSE06 then relaxed the best few at the charges that might be stable, with further starts where a carrier might settle on one atom. PBE0, whose gap is wider, relaxed HSE06's lowest states again. Charged cells have Kumagai and Oba's correction (Phys. Rev. B 89, 195205), by our own code, with the static permittivity. Band edges are the perfect crystal's in the same functional, a hybrid's from a coarse mesh plus r²SCAN's change to a fine one, and they aren't shifted to the measured gap. As a check of the size, r²SCAN's lowest structures were relaxed again in the large cell. There is no spin–orbit coupling, dispersion term or vibrational energy. Each run's spin is collinear and fixed. Open shells with no net spin were tried only on dangling bonds in a covalent crystal, or where some moments had turned over by themselves. Holes on separate anions were mostly tried only with parallel spins, so their net spin is undecided.", "known_error": "Against 60 measured levels of pairs, most of them in Si and none a deep one in an oxide, this method's HSE06 missed by 0.09 eV on average and by at most 0.42, so close levels or spins may be in the wrong order, and 14 of the 60 came out metastable or at or beyond a band's edge. Against 18 measured binding energies HSE06 missed by 0.21 eV on average and by at most 0.74, nearly always binding too strongly. Other functionals' values weren't checked against measurements. Levels in wide-gap oxides and nitrides are probably less sure, since they move with the share of exact exchange. The large cell moved about 95% of r²SCAN's levels and bindings by 0.09 eV or less, though it tends to move a layered host's further. Searching 61 defects again, with three times the random moves, found a lower state in HSE06 for 5 of them, by 0.2 to 0.5 eV, and at 7 of 183 stable charges.", "definitions": "The two parts are nearest neighbours of their kinds of site, and an interstitial lies beside its partner or on an atom beside it. A binding energy is the separate parts' energy less the pair's, so it's positive where they attract. At a fixed charge the parts share it in the cheapest way that their counted states allow, which may leave a hole (h⁺) or an electron (e⁻) to the crystal. At a given Fermi level each has its own stable charge, and electrons come and go at that level. A neutral defect is the lowest of its neutral state and its charged ones with their carriers given to the crystal, at the band's edge or self-trapped. Each charge has the lowest sites, shape and spin that were found for it, so a level may join states on unlike sites. Levels are thermodynamic. Stable charges, structures and unlabelled values are HSE06's. A level at or just beyond an edge is of a localised state, and may lie inside the real gap, above all where HSE06's is too narrow. Another functional's values are for the same charges, from its own valence band, and may lie outside its own gap. They're left out where no such state was obtained in it, or its lowest isn't counted. A state isn't counted if a carrier has over 30% of its weight spread on the far half of the atoms, so shallow, hydrogen-like levels are missing, and such a donor or acceptor shows as charged across the gap. Nor is one in which the host breaks down at an extreme charge, by joining its anions with more holes than the parts bring or by further atoms leaving their sites, though most that have a milder charge's shape do count, as do most pairs with v_O at +2. Such states weren't searched in full. A state's energy is its cell's less the perfect cell's, with its electrons exchanged at the valence band's top and no reservoir for its atoms. Its nearest atoms are in Å from its middle. An atom's moment is the spin in its share of the cell, which can be a neighbour's dangling bond's. A small v is a vacancy.", "notes_with_values_in_HSE06_unless_they_name_another_method": [], "band_gap_eV": {"HSE06": 6.57, "PBE0": 7.32, "r2SCAN": 5.55}, "binding_energies": {"at_fixed_charge": [{"reaction": "Mg_Al(0) + Mg_Al(+1) → Mg_Al–Mg_Al(+1)", "binding_eV": {"HSE06": 0.31, "PBE0": 0.32}}, {"reaction": "Mg_Al(0) + Mg_Al(0) → Mg_Al–Mg_Al(0)", "binding_eV": {"HSE06": -0.01, "PBE0": 0.0, "r2SCAN": -0.2, "r2SCAN_in_the_large_cell": -0.2}}, {"reaction": "Mg_Al(-1) + Mg_Al(0) → Mg_Al–Mg_Al(-1)", "binding_eV": {"HSE06": -0.14, "PBE0": -0.14, "r2SCAN": -0.16, "r2SCAN_in_the_large_cell": -0.13}}, {"reaction": "Mg_Al(-1) + Mg_Al(-1) → Mg_Al–Mg_Al(-2)", "binding_eV": {"HSE06": -0.58, "PBE0": -0.58, "r2SCAN": -0.58, "r2SCAN_in_the_large_cell": -0.58}}], "by_fermi_level_in_HSE06": [{"fermi_level": "the valence band's top", "reaction": "Mg_Al(+1) + Mg_Al(+1) + e⁻ → Mg_Al–Mg_Al(+1)", "binding_eV": {"HSE06": 0.13}}, {"fermi_level": "mid-gap", "reaction": "Mg_Al(-1) + Mg_Al(-1) → Mg_Al–Mg_Al(-2)", "binding_eV": {"HSE06": -0.58}}, {"fermi_level": "the conduction band's bottom", "reaction": "Mg_Al(-1) + Mg_Al(-1) → Mg_Al–Mg_Al(-2)", "binding_eV": {"HSE06": -0.58}}], "between_neutral_defects_in_HSE06": {"binding_eV": {"HSE06": -0.01}, "with_their_carriers_in_the_crystal": []}}, "stable_charges_in_HSE06": [1, 0, -1, -2], "charge_transition_levels": [{"transition": "(+1/0)", "above_valence_band_eV": {"HSE06": 0.5, "PBE0": 0.89}, "below_conduction_band_in_HSE06_eV": 6.07}, {"transition": "(0/-1)", "above_valence_band_eV": {"HSE06": 0.71, "PBE0": 1.09, "r2SCAN": 0.2, "r2SCAN_in_the_large_cell": 0.14}, "below_conduction_band_in_HSE06_eV": 5.86}, {"transition": "(-1/-2)", "above_valence_band_eV": {"HSE06": 1.01, "PBE0": 1.39, "r2SCAN": 0.66, "r2SCAN_in_the_large_cell": 0.66}, "below_conduction_band_in_HSE06_eV": 5.56}], "parts_alone": {"Mg_Al": {"stable_charges_in_HSE06": [1, 0, -1], "charge_transition_levels": [{"transition": "(+1/0)", "above_valence_band_eV": {"HSE06": 0.18, "PBE0": 0.56}, "below_conduction_band_in_HSE06_eV": 6.39}, {"transition": "(0/-1)", "above_valence_band_eV": {"HSE06": 0.57, "PBE0": 0.95, "r2SCAN": 0.24, "r2SCAN_in_the_large_cell": 0.21}, "below_conduction_band_in_HSE06_eV": 6.0}]}}, "states": [{"method": "HSE06", "charge": 2, "stable_for_fermi_levels_eV": null, "net_spin_μB": 4, "structure": "One Mg lies on a 6-fold site of Al, with 6 O at 1.95 to 2.13 Å. One Mg lies on a 4-fold site of Al, with 4 O at 1.85 to 1.93 Å. Those two atoms are 3.47 Å apart. Its largest moments, in μB, are 0.85 on O, 0.80 on O, 0.64 on O, 0.56 on O, 0.36 on O and 0.27 on O.", "energy_eV": {"HSE06": -2764.486}, "of_which_Kumagai_Oba_correction_eV": 0.778}, {"method": "HSE06", "charge": 1, "stable_for_fermi_levels_eV": [0.0, 0.5], "net_spin_μB": 3, "structure": "One Mg lies on a 6-fold site of Al, with 6 O at 1.96 to 2.12 Å. One Mg lies on a 4-fold site of Al, with 4 O at 1.85 to 1.93 Å. Those two atoms are 3.41 Å apart. Its largest moments, in μB, are 0.85 on O, 0.66 on O, 0.62 on O, 0.29 on O and 0.24 on O.", "energy_eV": {"HSE06": -2764.736}, "of_which_Kumagai_Oba_correction_eV": 0.209, "nearest_atoms": ["Mg 0.00 -0.75 -1.53", "Mg 0.00 0.75 1.53", "O -1.36 0.76 2.78", "O -0.29 0.91 -0.35", "O 1.05 -0.84 1.83", "O 1.04 2.34 1.89", "O 1.88 -0.68 -0.99", "O -0.37 -2.25 -0.25", "O -1.93 -0.68 -2.12", "O 0.11 -2.28 -2.87", "O 0.12 0.88 -2.88", "O 0.51 2.21 4.14", "O 0.51 -0.69 4.15"], "next_state_found": {"method": "HSE06", "higher_by_eV": {"HSE06": 0.25}, "net_spin_μB": 3, "structure": "One Mg lies on a 6-fold site of Al, with 6 O at 1.94 to 2.14 Å. One Mg lies on a 6-fold site of Al, with 6 O at 1.95 to 2.14 Å. Those two atoms are 2.87 Å apart. Its largest moments, in μB, are 0.81 on O, 0.81 on O and 0.81 on O."}}, {"method": "HSE06", "charge": 0, "stable_for_fermi_levels_eV": [0.5, 0.71], "net_spin_μB": 2, "structure": "One Mg lies on a 6-fold site of Al, with 6 O at 1.96 to 2.13 Å. One Mg lies on a 6-fold site of Al, with 6 O at 1.96 to 2.13 Å. Those two atoms are 2.87 Å apart. Its largest moments, in μB, are 0.80 on O and 0.80 on O.", "energy_eV": {"HSE06": -2764.24}, "of_which_Kumagai_Oba_correction_eV": 0, "nearest_atoms": ["Mg 0.87 0.66 0.93", "Mg -0.87 -0.66 -0.93", "O -2.77 -0.74 -1.38", "O 2.77 0.74 1.38", "O 0.47 -0.86 2.18", "O -0.47 0.86 -2.18", "O -1.05 0.90 0.40", "O 1.05 -0.90 -0.40", "O -0.57 -2.33 -2.22", "O 0.57 2.33 2.23", "O 1.00 2.33 -0.39", "O -0.99 -2.33 0.40"], "next_state_found": {"method": "HSE06", "higher_by_eV": {"HSE06": 0.06}, "net_spin_μB": 2, "structure": "One Mg lies on a 6-fold site of Al, with 6 O at 1.97 to 2.13 Å. One Mg lies on a 6-fold site of Al, with 6 O at 1.97 to 2.13 Å. Those two atoms are 2.99 Å apart. Its largest moments, in μB, are 0.81 on O and 0.81 on O."}}, {"method": "HSE06", "charge": -1, "stable_for_fermi_levels_eV": [0.71, 1.01], "net_spin_μB": 1, "structure": "One Mg lies on a 6-fold site of Al, with 6 O at 1.98 to 2.17 Å. One Mg lies on a 6-fold site of Al, with 6 O at 1.97 to 2.14 Å. Those two atoms are 2.94 Å apart. Its largest moments, in μB, are 0.79 on O.", "energy_eV": {"HSE06": -2763.535}, "of_which_Kumagai_Oba_correction_eV": 0.202, "nearest_atoms": ["Mg 0.85 0.70 0.98", "Mg -0.85 -0.70 -0.98", "O -2.76 -0.79 -1.44", "O 2.80 0.68 1.32", "O 1.07 -0.94 -0.43", "O -0.45 0.81 -2.24", "O -1.06 0.83 0.32", "O 0.47 -0.90 2.14", "O 0.51 2.30 2.16", "O -0.55 -2.37 -2.26", "O 1.01 2.28 -0.45", "O -0.98 -2.37 0.35"], "next_state_found": {"method": "HSE06", "higher_by_eV": {"HSE06": 0.17}, "net_spin_μB": 1, "structure": "One Mg lies on a 6-fold site of Al, with 6 O at 1.98 to 2.12 Å. One Mg lies on a 6-fold site of Al, with 6 O at 1.98 to 2.12 Å. Those two atoms are 2.97 Å apart. Its largest moments, in μB, are 0.17 on O, 0.15 on O and 0.12 on O."}}, {"method": "HSE06", "charge": -2, "stable_for_fermi_levels_eV": [1.01, 6.57], "net_spin_μB": 0, "structure": "One Mg lies on a 6-fold site of Al, with 6 O at 1.99 to 2.15 Å. One Mg lies on a 6-fold site of Al, with 6 O at 1.99 to 2.15 Å. Those two atoms are 2.99 Å apart.", "energy_eV": {"HSE06": -2762.528}, "of_which_Kumagai_Oba_correction_eV": 0.756, "nearest_atoms": ["Mg 0.83 0.72 1.01", "Mg -0.83 -0.72 -1.01", "O 2.79 0.74 1.38", "O -2.79 -0.74 -1.38", "O -0.45 0.86 -2.21", "O 0.45 -0.86 2.21", "O -1.08 0.86 0.34", "O 1.08 -0.86 -0.34", "O -0.48 -2.33 -2.20", "O 0.48 2.33 2.20", "O 0.99 2.33 -0.41", "O -0.99 -2.33 0.41"], "next_state_found": {"method": "HSE06", "higher_by_eV": {"HSE06": 0.11}, "net_spin_μB": 0, "structure": "One Mg lies on a 6-fold site of Al, with 6 O at 1.97 to 2.15 Å. One Mg lies on a 6-fold site of Al, with 6 O at 1.96 to 2.15 Å. Those two atoms are 2.88 Å apart."}}], "search": {"charges_tried": [-4, -3, -2, -1, 0, 1, 2], "r2SCAN_relaxations_in_the_small_cell": 408, "r2SCAN_relaxations_in_the_main_cell": 31, "HSE06_relaxations": 35}, "host_crystal": {"lattice": "relaxed in r²SCAN", "primitive_cell_Å": ["0.0000 2.9092 0.0000", "-1.3529 0.0000 5.4543", "5.9033 -1.4546 -0.0127"], "atoms_Å": ["Al 0.6674 0.0000 1.6106", "Al 3.8830 1.4546 3.8310", "Al 3.7904 0.0000 0.9883", "Al 0.7599 1.4546 4.4533", "O 1.0732 0.0000 3.3170", "O 3.4771 1.4546 2.1246", "O 1.9574 0.0000 0.3608", "O 2.5929 1.4546 5.0808", "O 4.8216 0.0000 4.1177", "O -0.2713 1.4546 1.3239"], "static_permittivity_in_r2SCAN_xx_yy_zz": [8.1, 8.5, 8.4], "supercells": {"small": {"atoms": 100, "nearest_image_Å": 10.2}, "main": {"atoms": 190, "nearest_image_Å": 12.9, "matrix": [[4, -1, 0], [1, -1, -2], [3, 2, 1]], "k_point": [0.188, 0.353, 0.25]}, "large": {"atoms": 380, "nearest_image_Å": 16.2}}}, "run_times": ["search of many r²SCAN relaxations, four at a time, in the small cell, 8 runs (100 atoms): 666 to 1,724 s each on 16 vCPUs (AMD EPYC, Intel Xeon).", "r²SCAN relaxation, in the main cell, 32 runs: 33 to 185 s each on 8 vCPUs (AMD EPYC, Intel Xeon).", "HSE06 band edges, in the primitive cell (10 atoms): 11 s on 32 vCPUs (AMD EPYC).", "r²SCAN band edges, in the primitive cell, 2 runs (10 atoms): 6 to 38 s each on 32 vCPUs (AMD EPYC).", "HSE06 relaxation, in the main cell, 36 runs: 5 to 20 s each on one H100.", "r²SCAN relaxation, in the large cell, 5 runs: 4 to 8 s each on one H100.", "PBE0 relaxation, in the main cell, 5 runs: 5 to 11 s each on one H100.", "PBE0 band edges, in the primitive cell (10 atoms): 12 s on 32 vCPUs (AMD EPYC)."]}